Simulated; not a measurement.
{"formula": "SrAg3Au2", "space_group": "P6/mmm", "property": "Mössbauer parameters", "of": {"nucleus": "197Au"}, "method": {"name": "r²SCAN", "program": "dft", "known_error": "Those of linear gold(I) were 11 to 38% too small, and those of square-planar gold(III) up to 1.9 mm/s off, most of all where the measured one is near zero."}, "notes": ["Spin–orbit coupling is left out, which can move the gradients at and beside Au. In our tests it moved some heavy elements' by next to nothing, and Bi's in Bi₂Se₃ by over half.", "The line was fitted to shifts from −1.47 to +2.45 mm/s, so one outside that range may be further off."], "values": {"sites": {"Au": {"isomer_shift_mm_per_s": null, "quadrupole_splitting_mm_per_s": -2.43, "Vzz_1e21_V_per_m2": -22.9, "asymmetry": 0, "Vzz_axis": "along c"}}}, "structure": {"cell": {"a": 5.669, "c": 4.627}, "sites": [["Sr", "1a", 0, 0, 0], ["Ag", "3g", 0.5, 0, 0.5], ["Au", "2c", "1/3", "2/3", 0]], "relaxed_in": "r²SCAN", "starting_structure": "a calculated one from the Open Quantum Materials Database"}, "ground_state": {"method": "r²SCAN", "program": "dft", "energy_above_hull_meV_per_atom": 34, "magnetic_order": "none"}, "notes_on_the_results": {"notes": ["The parameters are for atoms at rest. Velocities are for the γ ray of 77.3 keV. The splitting has the sign of eQVzz, for the ground level's tabulated quadrupole moment Q of +547 mb (Stone, IAEA, INDC(NDS)-0833, 2021).", "At Au the isomer shift comes out as +3.32 mm/s.", "By Löwdin's projections in the DFT code, Au's d orbitals hold 9.76 electrons, and dxy + dx²−y² − (dxz + dyz)/2 − dz² is +0.02, with z along the axis of Vzz. These counts move charge from anions to cations, so they compare only between sites with like neighbours, and to about 0.03 electron. A positive imbalance makes Vzz more positive, but uneven p orbitals, which aren't counted, often outweigh it.", "The isomer shift is against a source in Pt, from the density at the nucleus by a straight line that is fitted to the measured shifts of 12 sites. It misses those by nearly a fifth of their range, so the shift isn't given as a value."]}, "run_times": {"this_property": ["r²SCAN single point with electric field gradients (6 atoms, 4,050 k-points): 81 s on 4 vCPUs (Intel Xeon).", "r²SCAN single point with electric field gradients on a coarser k-mesh as a check (6 atoms, 1,694 k-points): 38 s on 4 vCPUs (Intel Xeon).", "r²SCAN single point (6 atoms, 891 k-points): 13 s on 4 vCPUs (AMD EPYC).", "Together these used 8.8 vCPU-minutes."]}}